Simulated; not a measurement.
{"formula": "Ca9Fe2N8", "space_group": "C2/m", "property": "relaxed structure and formation energy", "method": {"name": "r²SCAN", "program": "dft", "known_error": "On compounds other than oxides and halides in our tests, it missed measured formation enthalpies by 0.06 eV per atom and volumes by 1.6% on average. Its competing phases and elements may have used any of our builds. Put on one zero, their energies agreed within 0.13 meV per atom in nine of ten, but about one magnetic run in fifty ended in another state."}, "notes": ["A learned potential took the relaxation's first steps, and DFT finished it. No distortion of lower symmetry was looked for, except any that an order of spins or orbitals brings, so the crystal may be unstable against one.", "The hull is built from a list of measured and predicted phases of these elements, in the same method. Most of those were relaxed by a learned potential and then loosely by DFT, which in a few left the potential's cell as it was.", "In our tests the cohesive energies of 22 transition metals missed by 0.4 eV per atom on average, and a compound carries its elements' errors in proportion.", "A label such as Ca1 counts that element's sites, in the structure's order.", "The formation energy is relative to fcc Ca, ferromagnetic bcc Fe and N₂ molecules.", "Our list of phases has no other structure of this formula, so none was compared.", "The relaxed crystal is itself among the listed phases, one from the Materials Project.", "Its gap is called direct or indirect in the zone of the magnetic cell, which is twice as large as the crystal's primitive cell and folds its bands.", "r²SCAN can choose the wrong magnetic order, or give one to a crystal that really has none."], "caution": "Some of these results are doubtful; see the notes after them.", "values": {"formation_energy_eV_per_atom": -0.883, "energy_above_hull_meV_per_atom": 61, "cohesive_energy_eV_per_atom": 4.38, "band_gap_eV": 0.18, "gap_is_direct": false, "least_direct_gap_eV": 0.27, "density_g_per_cm3": 2.98, "volume_Å3_per_atom": 17.15, "magnetic_order": "antiferromagnetic", "kind_of_order_is_decided_in_this_method": true, "net_moment_μB_per_formula_unit": 0.0, "dimensions_of_bonding": 3, "is_polar": false, "nearest_neighbours_Å": {"Fe–N": 1.71, "Ca–N": 2.3}, "neighbours": {"Ca1": "2 N at 2.30 Å (180° apart)", "Ca2": "5 N (4 at 2.34 to 2.50 and 1 at 3.14 Å) [distorted CaN₅ square pyramid]", "Ca3": "5 N at 2.44 to 2.62 Å [distorted CaN₅ square pyramid]", "Ca4": "5 N (4 at 2.47 to 2.69 and 1 at 3.09 Å) and 1 Fe at 2.95 Å", "Ca5": "5 N at 2.45 to 2.67 Å [distorted CaN₅ square pyramid]", "Fe": "3 N (1 at 1.71 and 2 at 1.73 Å) [FeN₃ trigonal plane]", "N1": "6 Ca at 2.30 to 2.50 Å", "N2 and N3": "1 Fe at 1.71 to 1.73 Å and 5 Ca (4 at 2.48 to 2.69 and 1 at 3.09 to 3.14 Å)", "N4": "1 Fe at 1.73 Å and 5 Ca (3 at 2.47, 1 at 2.59 and 1 at 2.67 Å)"}, "shortest_distances_of_other_pairs_Å": {"Ca–Fe": 2.92, "Ca–Ca": 3.3}, "lowest_mixture_of_other_formulas": [{"formula": "Ca6FeN5", "space_group": "P6_3/mcm", "share_of_atoms": 0.632, "formation_energy_eV_per_atom": -0.953, "structure_is_from": "the Materials Project"}, {"formula": "Ca3FeN3", "space_group": "Cmcm", "share_of_atoms": 0.368, "formation_energy_eV_per_atom": -0.931, "structure_is_by_analogy": true}], "energy_above_that_mixture_meV_per_atom": 61}, "structure": {"cell": {"a": 18.513, "b": 4.891, "c": 7.732, "beta": 111.42}, "sites": [["Ca", "2a", 0, 0, 0], ["Ca", "4i", 0.0866, 0, 0.485], ["Ca", "4i", 0.1732, 0, 0.9527], ["Ca", "4i", 0.3057, 0, 0.6795], ["Ca", "4i", 0.4616, 0, 0.2634], ["Fe", "4i", 0.308, 0, 0.3002], ["N", "4i", 0.0374, 0, 0.7467], ["N", "4i", 0.217, 0, 0.3151], ["N", "4i", 0.3177, 0, 0.0889], ["N", "4i", 0.3915, 0, 0.4983]], "relaxed_in": "r²SCAN", "before_relaxation": {"source": "a calculated one from the Materials Project", "space_group": "C2/m", "cell": {"a": 18.468, "b": 4.926, "c": 7.821, "beta": 111.35}, "sites": [["Ca", "2a", 0, 0, 0], ["Ca", "4i", 0.088, 0, 0.4838], ["Ca", "4i", 0.1732, 0, 0.9485], ["Ca", "4i", 0.306, 0, 0.6811], ["Ca", "4i", 0.4619, 0, 0.2656], ["Fe", "4i", 0.3065, 0, 0.3009], ["N", "4i", 0.0364, 0, 0.7469], ["N", "4i", 0.2134, 0, 0.3106], ["N", "4i", 0.3181, 0, 0.0914], ["N", "4i", 0.3908, 0, 0.499]]}}, "notes_on_the_results": {"notes": ["Through its 2 to 5 N, each Ca shares edges with 0 to 7 Ca and 0 to 1 Fe, and corners with 8 to 10 Ca (Ca–N–Ca 80 to 176°) and 0 to 3 Fe. Through its 3 N, Fe shares edges with 3 Ca, and corners with 9 Ca.", "Calculated moments can open a gap as narrow as this crystal's in one that is really a metal, as r²SCAN's do in TaSe₂, though a real gap may also be wider."]}, "run_times": {"relaxation_and_ground_state": ["The learned potential PET-OMat, first guess at the structure, which DFT may not use (19 atoms): 11 s on 4 vCPUs (AMD EPYC).", "r²SCAN single point (19 atoms, 36 k-points, spin-polarised): 22 s on 4 vCPUs (AMD EPYC).", "r²SCAN single point, 22 runs: from 8 s (19 atoms, 135 k-points, light settings) to 79 s (38 atoms, 98 k-points, spin-polarised, light settings) on 16 vCPUs (AMD EPYC), summing to 13 min.", "r²SCAN relaxation, 2 runs (spin-polarised): 35 s (19 atoms, 135 k-points, 5 steps) and 55 s (38 atoms, 36 k-points, 6 steps) on 16 vCPUs (AMD EPYC).", "r²SCAN single point with band energies, 4 runs (38 atoms, 60 k-points, spin-polarised): from 60 s (bands at 10 k-points) to 2.2 min (bands at 155 k-points) on 16 vCPUs (AMD EPYC), summing to 5.6 min.", "Together these used 5.4 vCPU-hours."]}}